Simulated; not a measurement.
{"formula": "SiSe", "space_group": "Imma", "property": "band gap under pressure", "method": {"name": "r²SCAN+rVV10, from cells of slightly less and more volume with the shape and atoms relaxed, at 0 K", "program": "dft", "known_error": "In our tests of r²SCAN on nine mostly stiff crystals without moments, the gap's dE/d ln V was on average 1.0 eV from the measured one and its dE/dP 7 meV per GPa, though a soft crystal's error per GPa can be many times that."}, "notes": ["Its molecules, chains or layers are only weakly bound to one another, so the modulus, and any slope per GPa, is rough."], "caution": "Some of these results are doubtful; see the notes after them.", "values": {"gap_slope_with_pressure_meV_per_GPa": -54.7, "gap_slope_with_log_volume_eV": 1.14, "least_direct_gap_slope_with_log_volume_eV": 1.06, "hydrostatic_bulk_modulus_GPa": 20.8}, "structure": {"cell": {"a": 3.503, "b": 3.964, "c": 15.145}, "sites": [["Si", "4e", 0, 0.25, 0.0426], ["Se", "4e", 0, 0.25, 0.3592]], "relaxed_in": "r²SCAN+rVV10", "starting_structure": "a calculated one from the Alexandria database"}, "ground_state": {"method": "r²SCAN+rVV10", "program": "dft", "energy_above_hull_meV_per_atom": 66, "band_gap_eV": 0.2, "magnetic_order": "none"}, "notes_on_the_results": {"notes": ["With 1% less and more volume (steps of 0.01 in ln V), and the shape and atoms relaxed, the pressure changes by +0.22 and −0.19 GPa, which is a bulk modulus of 20.8 GPa. Each 1% of volume changes a by 0.07%, b by 0.19% and c by 0.74%.", "The r²SCAN+rVV10 gap changes by −13 meV when squeezed and by +10 meV when stretched, so dE/d ln V is 1.14 eV and dE/dP is −54.7 meV per GPa.", "The least direct gap changes by −12 meV when squeezed and by +9 meV when stretched, so its dE/d ln V is 1.06 eV and its dE/dP is −50.9 meV per GPa.", "In this method a strain lowers the structure's energy, so it is mechanically unstable, and these results are for it with its symmetry kept.", "The remaining notes are on the crystal's structure and ground state.", "In r²SCAN+rVV10, a gap as narrow as this crystal's is often half the real one, or less."]}, "run_times": {"this_property": ["r²SCAN+rVV10 relaxation in a fixed cell, 6 runs (4 atoms, 384 k-points): from 7 s (1 step) to 16 s (4 steps) on 4 vCPUs (AMD EPYC), summing to 74 s.", "r²SCAN+rVV10 single point with band energies, 3 runs (4 atoms, 243 k-points, bands at 220 k-points): 11 to 12 s each on 4 vCPUs (AMD EPYC), summing to 35 s.", "Together these used 7.3 vCPU-minutes."]}}